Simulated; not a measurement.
{"formula": "U2PtAl3", "space_group": "P6_3/mmc", "property": "relaxed structure and formation energy", "method": {"name": "r²SCAN", "program": "dft", "known_error": "On compounds of Pa to Cm in our tests, with or without rVV10, it missed over 50 measured formation enthalpies by 0.07 to 0.08 eV per atom and 147 volumes by 2.2% on average. Its competing phases and elements may have used any of our builds. Put on one zero, their energies agreed within 0.13 meV per atom in nine of ten, but about one magnetic run in fifty ended in another state."}, "notes": ["A learned potential took the relaxation's first steps, and DFT finished it. No distortion of lower symmetry was looked for, except any that an order of spins or orbitals brings, so the crystal may be unstable against one.", "The values with spin–orbit coupling rest on a further run, with no atom moved and the spins started along c. All the others leave it out. With Pa to Cm we haven't tested the coupling's effect on the formation energy against measurement, and it can differ much between functionals and between programs.", "The hull is built from a list of measured and predicted phases of these elements, in the same method. Most of those were relaxed by a learned potential and then loosely by DFT, which in a few left the potential's cell as it was.", "In our tests the cohesive energies of 22 transition metals missed by 0.4 eV per atom on average, and a compound carries its elements' errors in proportion.", "In our tests the cohesive energies of Th to Cm missed by up to 1 eV per atom.", "The states at the Fermi level are averaged over about 0.1 eV.", "The formation energy is relative to α-U, fcc Pt and fcc Al.", "Our list of phases has no other structure of this formula, so none was compared.", "A partly filled 5f shell has several states in r²SCAN, and a calculation can end in one that is up to 0.1 eV per atom above the lowest, with another gap and another ranking of the magnetic orders. In our tests, r²SCAN's volumes for metals with moments on uranium ran from 4% too small to 7% too large.", "The moments on uranium are the spins alone, without the orbital moment, which opposes the spin and is usually as large or larger. The real moments on uranium, and their order, may be quite different, and in many such metals they vanish.", "Uranium has no stable isotope, so this crystal is radioactive.", "DFT can miss strong correlation in the 5f bands of uranium, so the real states at the Fermi level may be quite different.", "r²SCAN can give a metal moments that are too large, or that the real one lacks, and can choose the wrong order."], "caution": "Some of these results are doubtful; see the notes after them.", "values": {"formation_energy_eV_per_atom": -0.6, "energy_above_hull_meV_per_atom": 0, "cohesive_energy_eV_per_atom": 5.16, "band_gap_eV": 0.0, "states_at_fermi_level_per_eV_per_atom": 0.9, "unenhanced_sommerfeld_coefficient_mJ_per_K2_per_mol_of_atoms": 2.12, "density_g_per_cm3": 11.17, "volume_Å3_per_atom": 18.64, "magnetic_order": "ferromagnetic", "kind_of_order_is_decided_in_this_method": true, "net_moment_μB_per_formula_unit": 4.32, "formation_energy_with_spin_orbit_eV_per_atom": -0.607, "band_gap_with_spin_orbit_eV": 0.0, "states_at_fermi_level_with_spin_orbit_per_eV_per_atom": 1.13, "dimensions_of_bonding": 3, "is_polar": false, "nearest_neighbours_Å": {"U–U": 2.58, "Pt–Al": 2.61}, "neighbours": {"U": "4 U (1 at 2.58 and 3 at 3.58 Å), 9 Al (6 at 3.09 and 3 at 3.25 Å) and 3 Pt at 3.33 Å", "Pt": "6 Al at 2.61 Å and 6 U at 3.33 Å [icosahedron]", "Al": "2 Pt at 2.61 Å, 4 Al (2 at 2.80 and 2 at 2.81 Å) and 6 U (4 at 3.09 and 2 at 3.25 Å) [distorted icosahedron]"}, "lowest_mixture_of_other_formulas": [{"formula": "UPtAl", "space_group": "P-62m", "share_of_atoms": 0.5, "formation_energy_eV_per_atom": -0.876, "structure_is_from": "the Materials Project"}, {"formula": "UAl2", "space_group": "P6_3/mmc", "share_of_atoms": 0.5, "formation_energy_eV_per_atom": -0.279, "structure_is_from": "the Materials Project"}], "energy_above_that_mixture_meV_per_atom": -22}, "structure": {"cell": {"a": 5.611, "c": 8.204}, "sites": [["U", "4f", "1/3", "2/3", 0.0929], ["Pt", "2a", 0, 0, 0], ["Al", "6h", 0.8331, 0.6662, 0.25]], "relaxed_in": "r²SCAN", "before_relaxation": {"source": "a calculated one from the Open Quantum Materials Database", "space_group": "P6_3/mmc", "cell": {"a": 5.606, "c": 8.203}, "sites": [["U", "4f", "1/3", "2/3", 0.0956], ["Pt", "2a", 0, 0, 0], ["Al", "6h", 0.8318, 0.6636, 0.25]]}}, "notes_on_the_results": {"notes": ["The relaxed crystal is itself among the listed phases, one from OQMD.", "Spin–orbit coupling's change in the states at the Fermi level is so large that it may come from a sharp peak in the density of states, and is then unreliable."]}, "run_times": {"relaxation_and_ground_state": ["The learned potential PET-OMat, first guess at the structure, which DFT may not use (12 atoms): 7 s on 4 vCPUs (AMD EPYC).", "r²SCAN single point, 14 runs: from 7 s (12 atoms, 48 k-points, spin-polarised) to 2.0 min (24 atoms, 120 k-points, spin-polarised, light settings) on 4 vCPUs, summing to 9.1 min.", "r²SCAN single point, 3 runs (spin-polarised): from 19 s (24 atoms, 120 k-points, light settings) to 67 s (48 atoms, 60 k-points, light settings) on 16 vCPUs, summing to 2.0 min.", "r²SCAN relaxation, 2 runs (12 atoms, 245 k-points, 8 steps): 85 s and 2.4 min (spin-polarised) on 4 vCPUs (Intel Xeon 6975P-C).", "r²SCAN relaxation (24 atoms, 90 k-points, spin-polarised, 6 steps): 2.3 min on 16 vCPUs (AMD EPYC).", "r²SCAN single point with band energies (12 atoms, 600 k-points, bands at 95 k-points, spin-polarised): 16 s on 16 vCPUs (AMD EPYC).", "r²SCAN single point with density of states (12 atoms, 100 k-points, 800-point k-mesh for the density of states, spin-polarised): 15 s on 16 vCPUs (AMD EPYC).", "r²SCAN+SOC single point with density of states (12 atoms, 100 k-points, 800-point k-mesh for the density of states): 20 s on 16 vCPUs (Intel Xeon).", "Together these used 2.2 vCPU-hours."]}}